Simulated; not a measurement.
{"formula": "Hf3CSb", "space_group": "Cmcm", "property": "optical response and colour of a metal", "method": {"name": "r²SCAN", "program": "dft", "known_error": "In our tests on 21 metals, its reflectance near 633 nm missed the measured one by 4 percentage points in the median, but by 19 to 28 in copper, TiN and AuAl₂, and in an earlier test by 38 in VN."}, "notes": ["The spectrum is that of independent particles, without local fields or spin–orbit coupling. The free electrons' damping isn't calculated, but taken as 0.1 eV. The transitions between bands are smeared by 0.1 eV, and their lifetimes, which would smooth peaks and dips, are left out.", "A reflectance is a flat surface's at normal incidence, and the colour is that of its mirror reflection in daylight. They and ε are means over polarisations. The film is free-standing and has that mean ε, and the sunlight is AM1.5G. The sphere is far smaller than the wavelength, and a value for a range is a mean over photon energy. The dip is the lowest clear local minimum from 390 to 750 nm, and its place is only rough.", "The lowest plasmon is taken as the first energy at which ε₁ rises through zero with an ε₂ under 2, or under 5 if that zero is sharp. The strongest peak of energy loss can lie far higher. Over 8 eV ε₁ often grazes zero, so the plasmon can be many eV wide, and another zero could have counted. Its energy hasn't been tested against measurement."], "structure": {"cell": {"a": 3.525, "b": 11.49, "c": 8.88}, "sites": [["Hf", "4c", 0, 0.046, 0.25], ["Hf", "8f", 0, 0.3751, 0.0488], ["C", "4a", 0, 0, 0], ["Sb", "4c", 0, 0.7459, 0.25]], "relaxed_in": "r²SCAN", "starting_structure": "a calculated one from the Alexandria database"}, "values": {"unscreened_plasma_energy_of_free_electrons_eV": 3.41, "least_unscreened_plasma_energy_over_polarisations_eV": 2.55, "polarisation_of_plasmon_and_onset": "along a", "lowest_plasmon_eV": 18.76, "interband_onset_eV": null, "reflectance_percent": {"450 nm": 39, "550 nm": 45, "633 nm": 50, "650 nm": 51}, "permittivity_at_633_nm": {"ε1": 1.2, "ε2": 17}, "dip_in_reflectance": {"wavelength_nm": 390, "reflectance_percent": 38}, "interband_ε2": {"0.5 eV": 45, "0.75 eV": 28, "1 eV": 26, "1.25 eV": 24, "1.5 eV": 23, "2 eV": 16, "3 eV": 11, "5 eV": 10}, "colour_CIELAB": {"L*": 74, "a*": 1, "b*": 7, "C*": 7}, "sunlight_absorbed_by_an_opaque_piece_percent": 49, "daylight_through_a_10_nm_film_percent": 31, "width_of_hyperbolic_range_eV": 0.0, "absorption_of_a_small_sphere_in_water_um2_per_um3": {"400 to 700 nm": 16, "700 to 1350 nm": 5.6}, "mean_interband_ε2_from_800_to_2500_nm": 27}, "ground_state": {"method": "r²SCAN", "program": "dft", "energy_above_hull_meV_per_atom": 0, "magnetic_order": "none"}, "notes_on_the_results": {"notes": ["The free electrons' plasma energy is 3.41 eV (4.3 along a, 2.5 along b and 3.1 along c). The plasmon is given for light polarised along a, where the crystal conducts best. That polarisation's ε₁ first rises through zero at 1.03 eV, but with an ε₂ of 23 that is too damped to count as a plasmon. The lowest zero that is sharp, or has little loss, is the plasmon at 18.76 eV.", "For light polarised along a, the ε₂ of the transitions between bands is already over 1 at 0.3 eV, the lowest energy that is looked at, so no onset is given. A clear window, in which it stays under 1 just above the plasmon, is looked for only where the plasmon lies under 5 eV.", "At 633 nm, by axis, ε is 0.25 + 15i along a, −0.61 + 18i along b and 3.8 + 19i along c. Depending on the polarisation, it reflects 49% along a, 52% along b and 50% along c, a contrast of 3 points.", "The absorption of a small sphere of it in water has no strong, clear peak between 0.5 and 5 eV, but rises to 42 μm² per μm³ by 5 eV. The sphere's plasmon needs ε₁ near −3.5 and a small ε₂.", "From 5.71 eV to 6.98 eV, ε₁ is negative for one polarisation and positive for another, and that is the widest of several such stretches. But to count as hyperbolic it has to be larger in size than ε₂ in both, and no such range is 0.05 eV wide. Within that stretch it comes nearest at 6.28 eV, where ε is 0.97 + 8.2i along a, −1.8 + 9.7i along b and 0.45 + 8.6i along c."]}, "run_times": {"this_property": ["r²SCAN single point with independent-particle optics (10 atoms, 320 k-points, 160-point k-mesh for the optics, 181 bands, k·p interpolation between the k-points): 2.4 min on 4 vCPUs (AMD EPYC)."]}}